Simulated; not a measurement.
{"material": "amorphous SiO₂/largely crystalline HfO₂ with an oxide layer of 75% Ta and 25% Zr", "family": "dipole layers between amorphous silica and largely crystalline hafnia", "design": {"dopant": "Zr", "codopant": "Ta", "share": 75}, "added_cations_1e14_per_cm2": {"Ta": 5.44, "Zr": 1.81}, "method": "Learned potentials made this structure. NEP89 quenched the two films, and PET-MAD relaxed them, and then, with every mass set to 25 u, melted the middle of the stack at 5000 K, held it at 3200 K for 4.5 ps, cooled it to 1400 K in 9 ps and then to 100 K, and relaxed it. r²SCAN at 500 eV (PAW, Γ point, dipole correction) then relaxed it for up to 12 steps, towards 0.12 eV/Å. Atoms tagged 0 stayed where the potentials put them, and those tagged 2 moved as one body. The undoped stacks' and crystalline oxides' values were calculated beforehand in the DFT code, with the same PAW files. A threshold shift is the vacuum step of a blank, which is the same stack with a layer of HfO₂, less this stack's.", "check_against_measurements": "This method missed its check: for six elements, differences between mean shifts were 0.32 V off, where 0.25 was allowed and predicting no change gives 0.44. That supports a large change's direction, and not its size. The other quantities are unchecked. No measured shift was compared for Zr.", "limits": "There is no silicon channel, gate metal or fixed charge, and the layer was put at the interface by hand. The potentials have no explicit long-range electrostatics. PET-MAD's energies favour large dipoles more than r²SCAN's do, so it probably exaggerates differences between layers. The slab's free faces can set its gap. The melt's height is fixed by an assumed volume for each oxide, which the added thickness mostly repeats.", "note": "This is one small glass. Its step scatters from glass to glass by 0.6 to 1.2 V, depending on the layer, so only the mean of many is a prediction. A state's shares are as the DFT code divides it among the atoms, and another division would give other shares.", "zero_of_the_shifts": "The blank only adds HfO₂ to HfO₂, which should shift nothing, yet its vacuum step lies 0.26 ± 0.05 V from that of the stack with no layer, for an unknown cause. So the zero of these shifts is unsure by about that much, and those from the blank were mostly more negative than the measured ones. This layer's mean shift is negative from the blank and positive from the stack with no layer, so the calculation doesn't show which way it moves a threshold.", "threshold_shift_of_all_cells_V": {"mean": -0.092, "standard_error": 0.071, "cells": 126, "mean_from_the_stack_with_no_layer": 0.18}, "r2SCAN": {"vacuum_step_hafnia_less_silica_eV": -2.359, "slab_gap_eV": 3.777, "highest_filled_state_shares": {"O": 0.96, "Si": 0.02, "Hf": 0.01, "Ta": 0.0, "Zr": 0.01}, "lowest_empty_state_shares": {"O": 0.38, "Si": 0.0, "Hf": 0.06, "Ta": 0.47, "Zr": 0.08}, "threshold_shift_V": 1.361, "largest_force_left_eV_per_angstrom": 0.072, "dopants": {"Ta": {"effective_coordination_number": 4.65, "oxygen_bond_angstrom": 1.92, "share_of_its_oxygens_on_Si": 0.12, "share_of_its_oxygens_on_Hf": 0.67}, "Zr": {"effective_coordination_number": 5.58, "oxygen_bond_angstrom": 2.108, "share_of_its_oxygens_on_Si": 0.17, "share_of_its_oxygens_on_Hf": 0.58}}, "Si_O_Si_bridges": 44, "oxygens_on_one_Si": 8, "O_O_bonds": 0}, "structure_from_the_learned_potentials": {"cell_angstrom": [10.5, 10.5, 30.0], "elements": "O O Si Si Si Si O Si O O O Si O O O O O O O O Si Si Si Si O O O O O O O Si O O O O O O Si O Si O O O Si Si Si Si O O Si Si Si O O O Si O O O O O O Si Si Si O O O O O O Hf O O O Hf O Hf O O Hf Hf O Hf O O O O Hf O Hf Hf O O O O O O O O O O O O O O O O Hf O O Hf Hf O Hf O O O O Hf Hf Hf O Hf Hf Hf Hf O O O O O O Hf O O O O Hf Hf O O Hf O Ta O O Zr O O O Ta O Ta O O O Zr O O O O Ta O Ta O O O O Ta", "tags": "010000111110011101010010010000100010011011011011111011111011000100110000112111222221222122211122112221212111111212222112121212211211222112112121111111111111111111111111111", "positions_angstrom": [[1.488, 1.186, 7.09], [3.671, 1.416, 10.104], [5.208, 3.607, 6.434], [2.001, 6.512, 8.655], [0.108, 1.765, 7.784], [2.524, 10.424, 6.864], [0.366, 3.759, 11.202], [8.06, 1.12, 12.057], [3.545, 3.254, 11.875], [9.469, 7.849, 13.087], [6.985, 2.341, 12.144], [10.142, 4.735, 8.084], [2.964, 9.984, 8.382], [6.873, 8.182, 10.675], [4.8, 9.627, 10.292], [8.166, 0.493, 13.516], [0.076, 7.246, 5.29], [5.959, 9.403, 12.819], [6.92, 10.474, 6.302], [7.122, 4.246, 15.428], [5.449, 0.636, 6.636], [6.545, 5.991, 6.575], [4.168, 4.707, 11.679], [3.738, 6.014, 6.299], [5.057, 3.62, 8.05], [6.672, 3.883, 10.071], [7.717, 6.801, 5.819], [5.443, 2.107, 5.957], [2.614, 6.814, 5.466], [1.752, 9.341, 5.932], [2.378, 7.175, 10.03], [5.653, 4.68, 9.113], [9.348, 0.839, 7.275], [1.266, 7.563, 7.658], [0.383, 10.21, 14.461], [9.539, 5.99, 7.263], [3.376, 6.123, 7.884], [4.241, 7.79, 11.834], [9.644, 4.783, 10.919], [9.103, 8.836, 6.405], [5.505, 8.744, 11.429], [0.266, 1.748, 9.389], [10.342, 3.314, 7.304], [9.528, 1.669, 11.71], [6.916, 3.884, 11.672], [9.23, 7.217, 6.219], [3.23, 1.694, 11.649], [7.205, 3.038, 16.533], [4.471, 5.159, 10.128], [9.189, 4.532, 9.379], [0.348, 2.151, 10.966], [4.172, 0.146, 9.261], [2.757, 7.196, 11.595], [8.366, 4.592, 11.907], [10.22, 6.266, 11.117], [9.54, 8.727, 10.625], [10.317, 7.758, 11.693], [7.96, 9.428, 8.499], [1.619, 1.481, 11.668], [7.684, 0.136, 10.829], [6.523, 4.466, 6.008], [3.907, 4.44, 5.871], [3.986, 0.092, 6.116], [8.033, 9.22, 10.125], [1.427, 7.761, 6.042], [8.323, 10.082, 7.073], [5.666, 4.674, 12.37], [2.994, 5.707, 12.217], [5.176, 6.732, 6.108], [1.083, 5.178, 8.695], [6.45, 5.825, 8.226], [5.37, 0.556, 8.255], [5.723, 4.697, 19.023], [5.796, 3.149, 17.371], [7.502, 4.261, 22.888], [9.304, 0.318, 21.022], [7.576, 1.652, 20.592], [9.253, 5.653, 21.048], [7.503, 8.042, 24.267], [0.508, 6.795, 22.685], [4.003, 4.266, 22.897], [5.753, 5.377, 23.171], [4.001, 8.045, 24.272], [9.213, 8.231, 20.605], [5.753, 0.133, 23.179], [0.503, 4.266, 22.897], [9.252, 1.496, 24.659], [2.184, 0.479, 16.599], [2.252, 1.501, 24.667], [4.002, 2.797, 24.291], [5.753, 1.498, 24.657], [9.08, 4.282, 19.453], [7.518, 7.166, 20.554], [2.097, 2.926, 20.571], [2.253, 9.193, 24.703], [2.253, 3.945, 24.71], [8.449, 9.228, 15.56], [8.109, 0.861, 18.893], [9.249, 3.941, 24.709], [0.505, 9.52, 22.887], [3.995, 1.548, 22.704], [5.849, 8.181, 20.765], [2.251, 6.75, 24.65], [4.281, 3.237, 19.37], [7.501, 1.543, 22.702], [7.137, 3.457, 19.849], [9.327, 2.905, 20.917], [7.534, 8.631, 18.531], [0.395, 8.189, 18.819], [9.159, 0.646, 15.22], [0.285, 5.638, 18.983], [3.991, 6.796, 22.686], [0.449, 6.963, 20.598], [0.505, 8.043, 24.272], [5.755, 9.189, 24.699], [2.253, 0.139, 23.184], [7.503, 9.516, 22.88], [4.217, 8.559, 18.823], [2.006, 5.58, 17.237], [4.001, 9.52, 22.887], [2.308, 9.476, 19.069], [0.502, 2.796, 24.291], [3.824, 1.651, 20.616], [9.254, 6.746, 24.639], [0.476, 1.729, 20.643], [9.253, 5.377, 23.171], [2.252, 5.383, 23.176], [4.153, 7.158, 20.574], [5.756, 5.626, 20.923], [5.756, 3.943, 24.709], [10.42, 2.244, 15.807], [2.253, 0.349, 21.103], [5.751, 6.749, 24.637], [0.504, 1.548, 22.704], [7.503, 2.794, 24.287], [2.093, 5.596, 20.959], [5.711, 0.876, 20.982], [9.251, 9.186, 24.697], [10.021, 0.044, 17.093], [9.246, 9.794, 19.066], [9.254, 0.133, 23.18], [2.397, 2.843, 17.534], [7.501, 6.789, 22.683], [4.223, 1.785, 17.298], [5.502, 9.032, 16.029], [1.694, 9.459, 15.497], [0.1, 2.906, 18.745], [1.396, 7.968, 12.146], [4.829, 10.257, 14.23], [3.924, 5.757, 19.107], [7.705, 5.856, 18.949], [9.419, 6.533, 16.679], [7.549, 5.695, 16.601], [8.293, 3.932, 17.463], [5.781, 9.135, 17.823], [2.126, 8.43, 17.209], [4.64, 1.306, 15.486], [0.692, 0.377, 19.105], [2.362, 4.424, 19.12], [2.288, 8.14, 20.566], [5.655, 0.417, 17.964], [3.137, 9.17, 14.449], [7.631, 1.617, 16.055], [0.742, 1.697, 17.332], [0.616, 7.692, 15.442], [0.807, 6.914, 17.324], [3.921, 0.782, 12.759], [7.572, 6.724, 14.986], [3.414, 0.673, 18.91], [5.888, 5.981, 17.31], [9.154, 7.728, 14.915]]}, "structure_after_r2SCAN": {"cell_angstrom": [10.5, 10.5, 30.0], "elements": "O O Si Si Si Si O Si O O O Si O O O O O O O O Si Si Si Si O O O O O O O Si O O O O O O Si O Si O O O Si Si Si Si O O Si Si Si O O O Si O O O O O O Si Si Si O O O O O O Hf O O O Hf O Hf O O Hf Hf O Hf O O O O Hf O Hf Hf O O O O O O O O O O O O O O O O Hf O O Hf Hf O Hf O O O O Hf Hf Hf O Hf Hf Hf Hf O O O O O O Hf O O O O Hf Hf O O Hf O Ta O O Zr O O O Ta O Ta O O O Zr O O O O Ta O Ta O O O O Ta", "tags": "010000111110011101010010010000100010011011011011111011111011000100110000112111222221222122211122112221212111111212222112121212211211222112112121111111111111111111111111111", "positions_angstrom": [[1.488, 1.186, 7.09], [3.66, 1.414, 10.106], [5.208, 3.607, 6.434], [2.001, 6.512, 8.655], [0.108, 1.765, 7.784], [2.524, 10.424, 6.864], [0.326, 3.754, 11.214], [8.012, 1.133, 12.022], [3.56, 3.244, 11.896], [9.354, 7.76, 13.077], [6.956, 2.363, 12.136], [10.142, 4.735, 8.084], [2.964, 9.984, 8.382], [6.833, 8.184, 10.7], [4.786, 9.633, 10.307], [8.084, 0.494, 13.479], [0.076, 7.246, 5.29], [5.894, 9.376, 12.87], [6.92, 10.474, 6.302], [6.847, 4.146, 15.447], [5.449, 0.636, 6.636], [6.545, 5.991, 6.575], [4.155, 4.709, 11.676], [3.738, 6.014, 6.299], [5.057, 3.62, 8.05], [6.672, 3.895, 10.075], [7.717, 6.801, 5.819], [5.443, 2.107, 5.957], [2.614, 6.814, 5.466], [1.752, 9.341, 5.932], [2.353, 7.181, 10.036], [5.653, 4.68, 9.113], [9.348, 0.839, 7.275], [1.266, 7.563, 7.658], [0.208, 10.248, 14.466], [9.539, 5.99, 7.263], [3.376, 6.123, 7.884], [4.16, 7.832, 11.866], [9.614, 4.78, 10.907], [9.103, 8.836, 6.405], [5.461, 8.744, 11.452], [0.26, 1.747, 9.39], [10.342, 3.314, 7.304], [9.493, 1.644, 11.686], [6.895, 3.907, 11.675], [9.23, 7.217, 6.219], [3.202, 1.698, 11.639], [6.932, 2.943, 16.56], [4.461, 5.152, 10.128], [9.174, 4.524, 9.368], [0.317, 2.148, 10.961], [4.172, 0.146, 9.261], [2.698, 7.195, 11.604], [8.347, 4.606, 11.916], [10.184, 6.267, 11.078], [9.484, 8.744, 10.657], [10.244, 7.741, 11.698], [7.96, 9.428, 8.499], [1.593, 1.5, 11.678], [7.609, 0.145, 10.81], [6.523, 4.466, 6.008], [3.907, 4.44, 5.871], [3.986, 0.092, 6.116], [7.983, 9.224, 10.124], [1.427, 7.761, 6.042], [8.323, 10.082, 7.073], [5.651, 4.703, 12.374], [2.97, 5.703, 12.207], [5.176, 6.732, 6.108], [1.083, 5.178, 8.695], [6.45, 5.825, 8.226], [5.37, 0.556, 8.255], [5.441, 4.614, 19.038], [5.524, 3.046, 17.4], [7.203, 4.21, 22.918], [9.014, 0.254, 21.051], [7.286, 1.579, 20.61], [8.955, 5.585, 21.081], [7.204, 7.991, 24.296], [0.208, 6.745, 22.715], [3.703, 4.216, 22.927], [5.454, 5.327, 23.201], [3.702, 7.994, 24.302], [8.925, 8.162, 20.628], [5.454, 0.083, 23.209], [0.203, 4.215, 22.927], [8.953, 1.445, 24.689], [1.953, 0.438, 16.624], [1.952, 1.45, 24.697], [3.703, 2.746, 24.32], [5.454, 1.447, 24.687], [8.798, 4.209, 19.477], [7.243, 7.076, 20.578], [1.812, 2.859, 20.597], [1.954, 9.142, 24.733], [1.953, 3.895, 24.74], [8.23, 9.159, 15.489], [7.844, 0.799, 18.908], [8.95, 3.891, 24.738], [0.206, 9.469, 22.917], [3.696, 1.497, 22.734], [5.565, 8.094, 20.724], [1.952, 6.7, 24.68], [4.013, 3.159, 19.416], [7.202, 1.493, 22.732], [6.855, 3.385, 19.882], [9.037, 2.837, 20.94], [7.287, 8.57, 18.525], [0.113, 8.115, 18.847], [8.938, 0.586, 15.233], [-0.007, 5.573, 19.019], [3.691, 6.745, 22.716], [0.163, 6.893, 20.621], [0.205, 7.992, 24.302], [5.455, 9.138, 24.728], [1.953, 0.088, 23.214], [7.203, 9.465, 22.91], [3.907, 8.468, 18.837], [1.713, 5.53, 17.263], [3.702, 9.47, 22.917], [2.031, 9.392, 19.082], [0.203, 2.746, 24.321], [3.533, 1.581, 20.64], [8.954, 6.695, 24.669], [0.193, 1.666, 20.674], [8.953, 5.326, 23.201], [1.953, 5.332, 23.206], [3.852, 7.072, 20.588], [5.467, 5.552, 20.95], [5.456, 3.892, 24.739], [10.16, 2.192, 15.874], [1.953, 0.299, 21.144], [5.452, 6.698, 24.667], [0.205, 1.497, 22.734], [7.203, 2.744, 24.317], [1.812, 5.539, 20.993], [5.422, 0.805, 21.021], [8.952, 9.136, 24.727], [9.793, -0.052, 17.106], [8.971, 9.726, 19.086], [8.955, 0.082, 23.21], [2.145, 2.781, 17.583], [7.202, 6.739, 22.713], [3.955, 1.676, 17.314], [5.27, 8.936, 16.079], [1.462, 9.422, 15.497], [-0.158, 2.854, 18.777], [1.321, 7.944, 12.159], [4.648, 10.175, 14.224], [3.637, 5.67, 19.131], [7.426, 5.784, 18.966], [9.154, 6.452, 16.657], [7.268, 5.613, 16.591], [8.012, 3.849, 17.488], [5.509, 9.03, 17.868], [1.836, 8.383, 17.225], [4.433, 1.179, 15.528], [0.417, 0.318, 19.138], [2.071, 4.34, 19.127], [1.996, 8.072, 20.592], [5.369, 0.312, 18.017], [2.919, 9.142, 14.462], [7.379, 1.533, 16.06], [0.492, 1.619, 17.381], [0.344, 7.682, 15.465], [0.516, 6.862, 17.333], [3.86, 0.752, 12.753], [7.3, 6.646, 14.987], [3.126, 0.597, 18.948], [5.613, 5.891, 17.324], [8.903, 7.63, 14.876]]}, "run_times": ["melt and quench of 2 cells with the learned potential PET-MAD, 64 runs (171 atoms): 2,105 to 7,622 s each on 4 vCPUs (AMD EPYC, Intel Xeon).", "r²SCAN relaxation, 127 runs (171 atoms): 131 to 678 s each on 16 vCPUs (AMD EPYC, Intel Xeon).", "HSE06 single point, 4 runs (171 atoms): 549 to 724 s each on 16 vCPUs (AMD EPYC)."]}